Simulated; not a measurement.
{"formula": "Np2Ti2O5S2", "space_group": "I4/mmm", "property": "magnetic ground state among collinear orders", "method": {"name": "r²SCAN", "program": "dft", "known_error": "On compounds of Ce, Yb and the actinides in our tests, it told rightly whether a magnet has a net moment or is an antiferromagnet in 29 of 41, and gave moments to 30 of 43 that have no magnetic order."}, "notes": ["The moments are spins alone, and a site's is that within a sphere whose radius is about 0.4 of its atom's shortest bond.", "The values with spin–orbit coupling rest on a further run, with no atom moved and the spins started along c. All the others leave it out. A small change in an actinide's spin doesn't show that the coupling matters little.", "A partly filled 5f shell has several states in r²SCAN, and a calculation can end in one that is up to 0.1 eV per atom above the lowest, with another gap and another ranking of the magnetic orders.", "The moments on neptunium are the spins alone, without the orbital moment, which opposes the spin and is usually as large or larger. The real moments on neptunium, and their order, may be quite different, or they may vanish.", "r²SCAN puts the filled 5f levels of neptunium too high and the empty ones too low, so the real gap may be much wider than r²SCAN's, as it was by 1.5 to 2 eV in our tests of three dioxides."], "caution": "Some of these results are doubtful; see the notes after them.", "values": {"magnetic_order": "ferromagnetic", "kind_of_order_is_decided_in_this_method": false, "net_moment_μB_per_formula_unit": 8.0, "magnetisation_T": 0.54, "site_moments_μB": {"Np": 3.34, "Ti": 0.11, "S": -0.03}, "with_spin_orbit": {"sizes_of_spin_moments_μB": {"Np": 3.18}, "net_spin_moment_μB_per_formula_unit": 7.72}, "without_it_on_the_same_k_points": {"sizes_of_spin_moments_μB": {"Np": 3.34}, "net_spin_moment_μB_per_formula_unit": 7.99}, "list_of_orders_from_another_structure_or_filling": [{"order": "spins opposed in half of the Np–Np pairs at 3.85 Å, half at 4.78 Å, all at 5.44 Å and all at 7.53 Å", "energy_meV_per_magnetic_atom": -235}, {"order": "spins opposed in half of the Np–Np pairs at 3.85 Å, half at 4.78 Å, all at 5.44 Å and none at 7.53 Å", "energy_meV_per_magnetic_atom": -234}, {"order": "parallel spins", "energy_meV_per_magnetic_atom": 0}, {"order": "spins opposed in none of the Np–Np pairs at 3.85 Å, none at 4.78 Å, none at 5.44 Å and all at 7.53 Å", "energy_meV_per_magnetic_atom": 1.9}]}, "structure": {"cell": {"a": 3.854, "c": 23.021}, "sites": [["Np", "4e", 0, 0, 0.335], ["Ti", "4e", 0, 0, 0.0781], ["O", "2a", 0, 0, 0], ["O", "8g", 0, 0.5, 0.0975], ["S", "4e", 0, 0, 0.204]], "relaxed_in": "r²SCAN", "starting_structure": "a calculated one from the Alexandria database"}, "ground_state": {"method": "r²SCAN", "program": "dft", "energy_above_hull_meV_per_atom": 0}, "notes_on_the_results": {"notes": ["By their coarse meshes of k-points, the list's energies can be several meV off.", "The magnetic order is undecided, since the lowest states are too close to rank with confidence. One of them has opposed spins and no net moment, and the values are for another. The pairs that S bridges at over 140° are Np–S–Np at 5.45 Å (144°).", "This is the lowest state found from eight collinear starts. The list's distances and energies, per Np, are from rougher runs with fewer k-points, on the structure to which parallel spins first relaxed. With the two compared states relaxed and with the full k-points, the best other state (spins opposed in none of the pairs at 3.85 Å, all at 4.78 Å, none at 5.44 Å and all at 7.53 Å) lies 3.9 meV per Np higher. The list leaves out further states, from +3.6 up.", "Parallel spins gain 283 meV per Np by a distortion that changes the crystal's symmetry, to which an opposed order led, and the comparison allows for that. Much of that gain may come from another filling of the f orbitals, and not from the atoms' moves.", "A distortion to a lower symmetry strains the crystal by up to 0.6% and shifts atoms by up to 0.03 Å, which is averaged out in the structure that is given. Before that averaging, Np has 4 O (1 at 2.45, 2 at 2.47 and 1 at 2.50 Å).", "The list is from before parallel spins gained 283 meV per Np, so its differences hold much of that gain, and aren't couplings of the spins."]}}